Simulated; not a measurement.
{"material": "amorphous SiO₂/largely crystalline HfO₂ with an oxide layer of 75% Ti and 25% Y", "family": "dipole layers between amorphous silica and largely crystalline hafnia", "design": {"dopant": "Ti", "codopant": "Y", "share": 25}, "added_cations_1e14_per_cm2": {"Ti": 5.44, "Y": 1.81}, "method": "Learned potentials made this structure. NEP89 quenched the two films, and PET-MAD relaxed them, and then, with every mass set to 25 u, melted the middle of the stack at 5000 K, held it at 3200 K for 4.5 ps, cooled it to 1400 K in 9 ps and then to 100 K, and relaxed it. r²SCAN at 500 eV (PAW, Γ point, dipole correction) then relaxed it for up to 12 steps, towards 0.12 eV/Å. Atoms tagged 0 stayed where the potentials put them, and those tagged 2 moved as one body. The undoped stacks' and crystalline oxides' values were calculated beforehand in the DFT code, with the same PAW files. A threshold shift is the vacuum step of a blank, which is the same stack with a layer of HfO₂, less this stack's.", "check_against_measurements": "This method missed its check: for six elements, differences between mean shifts were 0.32 V off, where 0.25 was allowed and predicting no change gives 0.44. That supports a large change's direction, and not its size. The other quantities are unchecked. Measured with Ti alone, in other stacks: about +0.25 V for 1 nm of its oxide (Maeng et al., Applied Physics Letters 96, 082905, 2010). Measured with Y alone, in other stacks: −0.14 V for 0.1 nm of its oxide, and −0.22 V for 0.7 nm (Zheng et al., IEEE Transactions on Electron Devices, 2022).", "limits": "There is no silicon channel, gate metal or fixed charge, and the layer was put at the interface by hand. The potentials have no explicit long-range electrostatics. PET-MAD's energies favour large dipoles more than r²SCAN's do, so it probably exaggerates differences between layers. The slab's free faces can set its gap. The melt's height is fixed by an assumed volume for each oxide, which the added thickness mostly repeats.", "note": "This is one small glass. Its step scatters from glass to glass by 0.6 to 1.2 V, depending on the layer, so only the mean of many is a prediction. A state's shares are as the DFT code divides it among the atoms, and another division would give other shares.", "zero_of_the_shifts": "The blank only adds HfO₂ to HfO₂, which should shift nothing, yet its vacuum step lies 0.26 ± 0.05 V from that of the stack with no layer, for an unknown cause. So the zero of these shifts is unsure by about that much, and those from the blank were mostly more negative than the measured ones. This layer's mean shift is negative from the blank and positive from the stack with no layer, so the calculation doesn't show which way it moves a threshold.", "threshold_shift_of_all_cells_V": {"mean": -0.105, "standard_error": 0.063, "cells": 127, "mean_from_the_stack_with_no_layer": 0.158}, "r2SCAN": {"vacuum_step_hafnia_less_silica_eV": 0.015, "slab_gap_eV": 3.263, "highest_filled_state_shares": {"Si": 0.0, "O": 0.96, "Hf": 0.04, "Ti": 0.0, "Y": 0.0}, "lowest_empty_state_shares": {"Si": 0.02, "O": 0.2, "Hf": 0.0, "Ti": 0.78, "Y": 0.0}, "threshold_shift_V": -1.948, "largest_force_left_eV_per_angstrom": 0.113, "dopants": {"Ti": {"effective_coordination_number": 3.88, "oxygen_bond_angstrom": 1.814, "share_of_its_oxygens_on_Si": 0.32, "share_of_its_oxygens_on_Hf": 0.32}, "Y": {"effective_coordination_number": 4.9, "oxygen_bond_angstrom": 2.257, "share_of_its_oxygens_on_Si": 0.27, "share_of_its_oxygens_on_Hf": 0.55}}, "Si_O_Si_bridges": 41, "oxygens_on_one_Si": 13, "O_O_bonds": 0}, "structure_from_the_learned_potentials": {"cell_angstrom": [10.5, 10.5, 29.0], "elements": "Si O O O O Si Si O O O Si O Si O O Si Si O Si Si O O O O O O O Si O O Si O O O O O O O Si O Si Si O O Si O Si O O O O Si O O O O Si O O O Si O O Si O O Si O O Si Si Si O Hf Hf O O O O O O O O Hf O Hf O O O O O Hf O Hf O Hf O O O O O Hf Hf O O Hf Hf O O O O O Hf Hf O O O O Hf Hf O O O O Hf Hf O O O O Hf Hf O O Hf Hf O Hf Hf O O O Hf O O O O Ti Y O O Ti O O O Ti O Y Ti O O O Ti O O O Ti", "tags": "00000101101101110010101010110010110000110110010101101101111000011010010022122212111111222121212112212111221211122211112212211211122222211221221111111111111111111111111", "positions_angstrom": [[2.89, 8.423, 5.785], [7.888, 6.806, 6.133], [8.286, 2.009, 7.111], [9.665, 8.575, 5.637], [4.387, 8.602, 5.209], [7.057, 2.316, 13.285], [6.776, 9.222, 8.666], [4.272, 3.584, 9.774], [0.034, 4.569, 12.392], [8.072, 8.752, 7.802], [4.683, 7.315, 13.412], [10.373, 6.28, 10.418], [1.938, 3.24, 6.852], [6.725, 9.905, 10.055], [0.673, 3.652, 17.85], [8.889, 5.839, 9.93], [1.843, 8.073, 8.326], [3.144, 2.26, 6.372], [0.224, 4.774, 16.711], [1.388, 6.0, 6.326], [6.306, 1.922, 10.344], [4.971, 0.527, 5.619], [3.796, 10.048, 10.58], [1.742, 9.541, 5.427], [8.518, 4.443, 10.657], [8.966, 5.626, 8.321], [5.45, 5.404, 11.111], [9.444, 3.613, 11.711], [0.643, 9.047, 7.784], [0.4, 2.81, 6.547], [10.201, 1.119, 10.213], [2.182, 4.626, 6.089], [5.268, 7.835, 10.056], [8.488, 2.872, 12.744], [7.006, 9.18, 5.374], [5.868, 2.868, 6.064], [1.496, 6.551, 7.858], [10.315, 5.756, 6.029], [3.807, 8.433, 10.665], [7.652, 6.882, 10.298], [8.16, 8.385, 6.208], [7.17, 0.723, 10.961], [6.909, 0.817, 12.547], [10.125, 0.452, 6.157], [8.85, 5.644, 6.698], [0.769, 0.058, 10.78], [0.329, 9.528, 6.247], [2.448, 8.005, 9.829], [4.987, 1.571, 8.123], [10.35, 2.579, 10.859], [1.395, 6.773, 12.594], [9.874, 1.693, 7.129], [8.719, 0.648, 10.605], [6.189, 7.389, 12.63], [2.157, 7.042, 5.349], [6.763, 5.55, 15.513], [6.195, 6.802, 11.074], [2.177, 4.846, 10.796], [9.325, 4.162, 16.173], [5.635, 9.435, 7.539], [4.702, 1.822, 6.53], [6.578, 3.609, 8.425], [3.113, 8.473, 7.402], [0.917, 5.686, 11.575], [7.179, 8.739, 15.205], [1.97, 3.516, 8.436], [2.632, 3.566, 9.9], [10.328, 1.296, 8.613], [8.047, 4.34, 6.233], [5.497, 2.697, 9.205], [7.188, 3.207, 6.955], [5.518, 9.542, 5.926], [3.556, 2.107, 21.963], [0.055, 0.637, 23.356], [1.86, 7.262, 18.532], [7.051, 2.106, 21.968], [5.3, 4.594, 23.733], [5.306, 7.035, 23.784], [6.844, 2.073, 17.374], [5.307, 9.844, 23.729], [8.438, 0.749, 19.664], [5.596, 3.539, 20.138], [3.666, 3.04, 18.214], [3.428, 9.82, 19.65], [7.183, 4.356, 18.231], [0.001, 4.692, 19.687], [0.052, 4.635, 21.776], [0.05, 7.358, 21.971], [0.061, 9.886, 21.772], [8.756, 8.72, 20.128], [1.808, 9.841, 23.727], [6.84, 5.536, 19.803], [3.553, 4.635, 21.777], [1.841, 2.018, 18.535], [0.053, 2.109, 21.97], [7.173, 2.406, 19.373], [1.979, 8.511, 20.171], [3.554, 7.356, 21.973], [8.801, 4.594, 23.732], [8.911, 6.047, 19.766], [7.058, 7.354, 21.965], [8.971, 7.459, 18.221], [7.434, 3.822, 16.246], [8.98, 6.861, 13.61], [1.808, 1.782, 23.779], [3.556, 0.636, 23.354], [4.858, 1.404, 17.348], [8.8, 7.039, 23.791], [4.982, 6.063, 19.848], [5.739, 0.883, 19.412], [1.741, 3.324, 20.126], [3.56, 9.881, 21.772], [7.054, 5.888, 23.36], [8.802, 3.224, 22.258], [0.269, 0.777, 17.835], [5.222, 8.866, 20.132], [5.844, 3.258, 12.792], [7.068, 2.351, 14.869], [7.052, 0.639, 23.359], [8.803, 8.474, 22.256], [5.726, 10.027, 17.114], [1.801, 4.591, 23.732], [8.808, 9.847, 23.724], [4.219, 1.757, 15.508], [3.574, 4.719, 19.484], [1.803, 8.472, 22.256], [0.093, 5.979, 17.915], [1.772, 5.815, 19.912], [3.128, 3.318, 13.202], [5.301, 1.787, 23.786], [5.303, 3.226, 22.258], [5.306, 8.472, 22.257], [1.797, 7.033, 23.785], [7.054, 9.884, 21.775], [0.049, 5.887, 23.361], [6.963, 9.686, 19.488], [1.617, 0.604, 19.983], [1.804, 3.224, 22.256], [3.551, 5.886, 23.363], [1.103, 5.443, 15.591], [8.802, 1.787, 23.785], [7.055, 4.632, 21.777], [10.269, 10.199, 19.574], [3.195, 0.555, 18.034], [2.697, 0.56, 13.112], [8.218, 9.441, 17.746], [6.904, 7.305, 18.472], [0.23, 0.301, 15.975], [0.452, 7.205, 14.49], [2.469, 2.152, 10.647], [9.05, 7.113, 16.213], [2.454, 0.527, 11.36], [8.887, 3.374, 20.13], [1.335, 1.681, 15.356], [4.584, 7.846, 14.9], [4.469, 4.339, 12.42], [3.762, 7.998, 12.218], [4.968, 7.522, 17.041], [2.845, 1.924, 14.352], [0.741, 9.215, 15.427], [0.194, 8.564, 18.373], [3.365, 8.525, 18.056], [7.466, 10.138, 16.241], [4.323, 5.721, 13.502], [3.326, 5.96, 17.825], [8.972, 0.473, 15.578], [7.814, 7.006, 14.877]]}, "structure_after_r2SCAN": {"cell_angstrom": [10.5, 10.5, 29.0], "elements": "Si O O O O Si Si O O O Si O Si O O Si Si O Si Si O O O O O O O Si O O Si O O O O O O O Si O Si Si O O Si O Si O O O O Si O O O O Si O O O Si O O Si O O Si O O Si Si Si O Hf Hf O O O O O O O O Hf O Hf O O O O O Hf O Hf O Hf O O O O O Hf Hf O O Hf Hf O O O O O Hf Hf O O O O Hf Hf O O O O Hf Hf O O O O Hf Hf O O Hf Hf O Hf Hf O O O Hf O O O O Ti Y O O Ti O O O Ti O Y Ti O O O Ti O O O Ti", "tags": "00000101101101110010101010110010110000110110010101101101111000011010010022122212111111222121212112212111221211122211112212211211122222211221221111111111111111111111111", "positions_angstrom": [[2.89, 8.423, 5.785], [7.888, 6.806, 6.133], [8.286, 2.009, 7.111], [9.665, 8.575, 5.637], [4.387, 8.602, 5.209], [7.346, 2.627, 13.164], [6.776, 9.222, 8.666], [4.317, 3.719, 9.704], [0.309, 4.818, 12.318], [8.072, 8.752, 7.802], [4.996, 7.508, 13.212], [10.552, 6.46, 10.268], [1.938, 3.24, 6.852], [7.005, 10.129, 9.934], [1.203, 3.998, 17.392], [9.057, 5.984, 9.888], [1.843, 8.073, 8.326], [3.144, 2.26, 6.372], [0.708, 5.116, 16.282], [1.388, 6.0, 6.326], [6.155, 1.968, 10.391], [4.971, 0.527, 5.619], [3.882, 10.177, 10.249], [1.742, 9.541, 5.427], [8.685, 4.671, 10.746], [8.966, 5.626, 8.321], [5.563, 5.727, 10.73], [9.714, 3.831, 11.694], [0.643, 9.047, 7.784], [0.4, 2.81, 6.547], [10.28, 1.341, 10.22], [2.182, 4.626, 6.089], [5.599, 8.13, 9.763], [8.882, 3.021, 12.783], [7.006, 9.18, 5.374], [5.868, 2.868, 6.064], [1.496, 6.551, 7.858], [10.315, 5.756, 6.029], [3.999, 8.593, 10.423], [7.9, 7.11, 10.174], [8.16, 8.385, 6.208], [7.231, 0.915, 10.933], [7.052, 1.107, 12.541], [10.125, 0.452, 6.157], [8.85, 5.644, 6.698], [0.778, 0.233, 10.834], [0.329, 9.528, 6.247], [2.599, 8.021, 9.77], [4.987, 1.571, 8.123], [10.568, 2.849, 10.719], [1.661, 7.088, 12.31], [9.874, 1.693, 7.129], [8.77, 1.113, 10.657], [6.486, 7.572, 12.403], [2.157, 7.042, 5.349], [7.08, 5.988, 15.343], [6.44, 7.032, 10.861], [2.292, 5.018, 10.634], [9.777, 4.534, 15.774], [5.635, 9.435, 7.539], [4.702, 1.822, 6.53], [6.578, 3.609, 8.425], [3.113, 8.473, 7.402], [1.126, 5.919, 11.423], [7.669, 9.141, 14.651], [1.97, 3.516, 8.436], [2.683, 3.661, 9.868], [10.328, 1.296, 8.613], [8.047, 4.34, 6.233], [5.474, 2.72, 9.179], [7.188, 3.207, 6.955], [5.518, 9.542, 5.926], [4.079, 2.479, 21.519], [0.578, 1.008, 22.912], [2.363, 7.6, 18.137], [7.574, 2.478, 21.523], [5.823, 4.966, 23.289], [5.829, 7.407, 23.34], [7.289, 2.599, 17.128], [5.83, 10.215, 23.285], [8.927, 1.108, 19.196], [6.035, 3.948, 19.724], [4.197, 3.379, 17.75], [3.987, 10.139, 19.207], [7.752, 4.846, 17.914], [0.514, 5.037, 19.256], [0.575, 5.006, 21.332], [0.573, 7.73, 21.526], [0.583, 10.258, 21.328], [9.279, 9.098, 19.669], [2.331, 10.213, 23.283], [7.374, 6.012, 19.437], [4.076, 5.007, 21.333], [2.36, 2.338, 18.087], [0.576, 2.481, 21.526], [7.654, 2.774, 19.081], [2.507, 8.873, 19.74], [4.076, 7.728, 21.529], [9.324, 4.966, 23.287], [9.458, 6.433, 19.394], [7.581, 7.726, 21.52], [9.516, 7.815, 17.829], [7.879, 4.267, 15.984], [9.291, 7.142, 13.233], [2.33, 2.154, 23.335], [4.079, 1.008, 22.91], [5.392, 1.802, 16.939], [9.322, 7.41, 23.346], [5.48, 6.445, 19.115], [6.214, 1.254, 19.062], [2.281, 3.665, 19.664], [4.082, 10.252, 21.328], [7.577, 6.26, 22.916], [9.325, 3.596, 21.814], [0.747, 1.155, 17.396], [5.764, 9.204, 19.699], [6.373, 3.715, 12.455], [7.17, 2.809, 14.724], [7.575, 1.01, 22.914], [9.326, 8.846, 21.811], [6.418, 10.485, 16.832], [2.324, 4.962, 23.288], [9.33, 10.219, 23.279], [4.593, 1.919, 15.113], [4.074, 5.01, 19.051], [2.326, 8.844, 21.811], [0.569, 6.317, 17.485], [2.276, 6.161, 19.506], [3.586, 3.438, 12.769], [5.824, 2.159, 23.342], [5.825, 3.598, 21.814], [5.829, 8.844, 21.812], [2.32, 7.405, 23.341], [7.577, 10.256, 21.331], [0.572, 6.258, 22.917], [7.466, 10.059, 18.966], [2.122, 0.95, 19.521], [2.327, 3.596, 21.812], [4.073, 6.258, 22.919], [1.534, 5.83, 15.149], [9.324, 2.159, 23.341], [7.578, 5.004, 21.332], [10.771, 10.558, 19.133], [3.757, 0.887, 17.617], [3.006, 0.62, 12.887], [8.864, 9.792, 17.253], [7.463, 7.748, 18.118], [0.552, 0.776, 15.55], [0.739, 7.608, 14.187], [2.563, 2.225, 10.58], [9.474, 7.475, 15.798], [2.558, 0.577, 11.195], [9.428, 3.722, 19.702], [1.713, 2.113, 14.944], [4.99, 8.067, 14.678], [4.849, 4.581, 12.124], [4.117, 8.196, 11.969], [5.426, 7.453, 16.838], [3.246, 2.104, 13.983], [1.002, 9.687, 14.974], [0.74, 8.904, 17.947], [3.928, 8.781, 17.658], [7.993, 10.44, 15.808], [4.61, 5.924, 13.257], [3.687, 6.17, 17.353], [9.303, 1.052, 15.144], [8.167, 7.366, 14.524]]}, "run_times": ["melt and quench of 2 cells with the learned potential PET-MAD, 64 runs (167 atoms): 3,027 to 7,310 s each on 4 vCPUs (AMD EPYC, Intel Xeon).", "r²SCAN relaxation, 128 runs (167 atoms): 113 to 884 s each on 16 vCPUs (AMD EPYC, Intel Xeon).", "HSE06 single point, 4 runs (167 atoms): 478 to 940 s each on 16 vCPUs (AMD EPYC, Intel Xeon)."]}